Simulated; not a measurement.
{"formula": "Na2MnZr2Se6", "space_group": "C2/m", "property": "magnetic ground state among collinear orders", "method": {"name": "r²SCAN+rVV10", "program": "dft", "known_error": "On insulators without a U in our tests, it told rightly whether a magnet has a net moment or is an antiferromagnet in 124 of 135, missed measured ordered moments by 0.4 μB on average, and gave an order to 9 of 22 that really have none. Its competing phases and elements may have used any of our builds. Put on one zero, their energies agreed within 0.13 meV per atom in nine of ten, but about one magnetic run in fifty ended in another state."}, "notes": ["The moments are spins alone, and a site's is that within a sphere whose radius is about 0.4 of its atom's shortest bond.", "Without a U, the gap in r²SCAN+rVV10 of a compound with moments on an open d shell can be several times too narrow."], "caution": "Some of these results are doubtful; see the notes after them.", "structure": {"cell": {"a": 6.665, "b": 11.604, "c": 7.262, "beta": 107.76}, "sites": [["Na", "4g", 0, 0.1651, 0], ["Mn", "2c", 0, 0, 0.5], ["Zr", "4h", 0, 0.3331, 0.5], ["Se", "4i", 0.2636, 0, 0.2791], ["Se", "8j", 0.2424, 0.168, 0.7218]], "relaxed_in": "r²SCAN+rVV10", "starting_structure": "a calculated one from the Alexandria database"}, "values": {"magnetic_order": "antiferromagnetic", "kind_of_order_is_decided_in_this_method": true, "net_moment_μB_per_formula_unit": 0.0, "site_moments_μB": {"Mn": [4.4, -4.4]}, "list_of_orders": [{"order": "the ground state's order (spins opposed in all of the Mn–Mn pairs at 6.67 Å, half at 6.69 Å and none at 7.26 Å)", "energy_meV_per_magnetic_atom": -2.3}, {"order": "spins opposed in all of the Mn–Mn pairs at 6.67 Å, half at 6.69 Å and all at 7.26 Å", "energy_meV_per_magnetic_atom": -2.2}, {"order": "spins opposed in none of the Mn–Mn pairs at 6.67 Å, all at 6.69 Å and none at 7.26 Å", "energy_meV_per_magnetic_atom": -2.2}, {"order": "spins opposed in none of the Mn–Mn pairs at 6.67 Å, all at 6.69 Å and all at 7.26 Å", "energy_meV_per_magnetic_atom": -2.2}, {"order": "parallel spins", "energy_meV_per_magnetic_atom": 0}]}, "ground_state": {"method": "r²SCAN+rVV10", "program": "dft", "energy_above_hull_meV_per_atom": 10}, "notes_on_the_results": {"notes": ["By their coarse meshes of k-points, the list's energies can be several meV off.", "Spins are opposed in all of the Mn–Mn pairs at 6.67 Å and in half at 6.69 Å. The spins form alternating (110) layers, 5.6 Å apart. With its spins parallel, the net moment is 5.00 μB per formula unit, which counts the spin outside the spheres too.", "This is the lowest state found from six collinear starts. The list's distances and energies, per Mn, are from rougher runs with fewer k-points, on the structure relaxed from parallel spins. With the full k-points, and relaxed only where that promised a gain, this state lies 2.3 meV per Mn below parallel spins. Relaxing this order promised next to no gain, so its structure is the one to which the parallel start relaxed. The list leaves out further states, from −0.2 up."]}}